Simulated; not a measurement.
{"formula": "Mg3Hf5", "space_group": "Pmm2", "property": "Bader charges", "method": {"name": "r²SCAN, with Bader's analysis of the density", "program": "our DFT code", "known_error": "In our tests on over 100 crystals, our DFT code's and VASP's mean charges of an element differed by 0.01 e in the median, and by about 0.3 e at most, in perchlorates, where our DFT code's match a calculation with all the electrons."}, "notes": ["Sites are numbered by element in the order of the structure's list, and are given only where an element's atoms differ by 0.05 e or more.", "A Bader charge is not an oxidation state: in a salt it's usually smaller, and in an alloy it also counts how the atoms share the space.", "Our own script averages the atoms' charges, and gives any maximum of the density on a bond between two like atoms of a non-metal or metalloid to those atoms.", "Electrons between the atoms, as in an electride, count as an atom's unless the density has a maximum there.", "The values leave out spin–orbit coupling."], "structure": {"cell": {"a": 3.17, "b": 6.341, "c": 8.844}, "sites": [["Mg", "1a", 0, 0, 0], ["Mg", "2h", 0.5, 0.2529, 0.2439], ["Hf", "1a", 0, 0, 0.5007], ["Hf", "1b", 0, 0.5, 0.5058], ["Hf", "1b", 0, 0.5, 0.9873], ["Hf", "2h", 0.5, 0.2582, 0.7443]], "relaxed_in": "r²SCAN", "starting_structure": "a calculated one from the Alexandria database"}, "values": {"mean_charges_e": {"Mg": 1.2, "Hf": -0.69}, "charges_of_unlike_sites_e": {"Mg1": 1.29, "Mg2": 1.16, "Hf1": -0.78, "Hf2": -0.75, "Hf3": -1.98, "Hf4": 0.03}, "mean_basin_volumes_Å3": {"Mg": 9.4, "Hf": 29.8}, "electrons_outside_the_atoms_per_formula_unit": 0.16}, "ground_state": {"method": "r²SCAN", "program": "our DFT code", "energy_above_hull_meV_per_atom": 69, "magnetic_order": "none"}, "notes_on_the_results": {"notes": ["The density has maxima away from the nuclei, whose 0.16 electrons per formula unit belong to no atom."]}, "run_times": {"this_property": ["Our DFT code, r²SCAN single point with Bader charges (8 atoms, 520 k-points): 57 s on 4 vCPUs (AMD EPYC)."]}}